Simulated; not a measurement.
{"property": "binding energies and charge levels of a defect pair", "host": "monoclinic ZrO₂", "formula": "ZrO2", "space_group": "P2_1/c", "defect": "C on a site of O next to an interstitial H", "symbol": "C_O–H_i", "method": "The defects' values and the gaps are calculated by DFT, and not measured. The main ones are the hybrid HSE06's, with PBE0's and r²SCAN's beside them where those were obtained. The program is the DFT code, a plane-wave PAW code, at 420 eV, with one mean-value k-point in each supercell. In every functional the cell is held at r²SCAN's lattice, and the host's sites and the distances between them are r²SCAN's. At each charge r²SCAN relaxed many starts in the small cell (sites, bonds made or broken, spins and random moves), and the best of those in the main cell. HSE06 then relaxed the best few at the charges that might be stable, with further starts where a carrier might settle on one atom. PBE0, whose gap is wider, relaxed HSE06's lowest states again. Charged cells have Kumagai and Oba's correction (Phys. Rev. B 89, 195205), by our own code, with the static permittivity. Band edges are the perfect crystal's in the same functional, a hybrid's from a coarse mesh plus r²SCAN's change to a fine one, and they aren't shifted to the measured gap. As a check of the size, r²SCAN's lowest structures were relaxed again in the large cell. There is no spin–orbit coupling, dispersion term or vibrational energy. Each run's spin is collinear and fixed. Open shells with no net spin were tried only on dangling bonds in a covalent crystal, or where some moments had turned over by themselves. Holes on separate anions were mostly tried only with parallel spins, so their net spin is undecided.", "known_error": "Against 60 measured levels of pairs, most of them in Si and none a deep one in an oxide, this method's HSE06 missed by 0.09 eV on average and by at most 0.42, so close levels or spins may be in the wrong order, and 14 of the 60 came out metastable or at or beyond a band's edge. Against 18 measured binding energies HSE06 missed by 0.21 eV on average and by at most 0.74, nearly always binding too strongly. Other functionals' values weren't checked against measurements. Levels in wide-gap oxides and nitrides are probably less sure, since they move with the share of exact exchange. The large cell moved about 95% of r²SCAN's levels and bindings by 0.09 eV or less, though it tends to move a layered host's further. Searching 61 defects again, with three times the random moves, found a lower state in HSE06 for 5 of them, by 0.2 to 0.5 eV, and at 7 of 183 stable charges.", "definitions": "The two parts are nearest neighbours of their kinds of site, and an interstitial lies beside its partner or on an atom beside it. A binding energy is the separate parts' energy less the pair's, so it's positive where they attract. At a fixed charge the parts share it in the cheapest way that their counted states allow, which may leave a hole (h⁺) or an electron (e⁻) to the crystal. At a given Fermi level each has its own stable charge, and electrons come and go at that level. A neutral defect is the lowest of its neutral state and its charged ones with their carriers given to the crystal, at the band's edge or self-trapped. Each charge has the lowest sites, shape and spin that were found for it, so a level may join states on unlike sites. Levels are thermodynamic. Stable charges, structures and unlabelled values are HSE06's. A level at or just beyond an edge is of a localised state, and may lie inside the real gap, above all where HSE06's is too narrow. Another functional's values are for the same charges, from its own valence band, and may lie outside its own gap. They're left out where no such state was obtained in it, or its lowest isn't counted. A state isn't counted if a carrier has over 30% of its weight spread on the far half of the atoms, so shallow, hydrogen-like levels are missing, and such a donor or acceptor shows as charged across the gap. Nor is one in which the host breaks down at an extreme charge, by joining its anions with more holes than the parts bring or by further atoms leaving their sites, though most that have a milder charge's shape do count, as do most pairs with v_O at +2. Such states weren't searched in full. A state's energy is its cell's less the perfect cell's, with its electrons exchanged at the valence band's top and no reservoir for its atoms. Its nearest atoms are in Å from its middle. An atom's moment is the spin in its share of the cell, which can be a neighbour's dangling bond's. A small v is a vacancy.", "notes_with_values_in_HSE06_unless_they_name_another_method": ["Some of these results are doubtful; see the notes after them."], "band_gap_eV": {"HSE06": 5.21, "PBE0": 5.97, "r2SCAN": 4.16}, "binding_energies": {"at_fixed_charge": [{"reaction": "C_O(+6) + H_i(+1) → C_O–H_i(+7)", "binding_eV": {"HSE06": -0.58, "PBE0": -0.56, "r2SCAN": -0.59, "r2SCAN_in_the_large_cell": -0.61}}, {"reaction": "C_O(+4) + H_i(+1) → C_O–H_i(+5)", "binding_eV": {"HSE06": 0.09, "PBE0": 0.06, "r2SCAN": -0.28, "r2SCAN_in_the_large_cell": -0.23}}, {"reaction": "C_O(+2) + H_i(+1) → C_O–H_i(+3)", "binding_eV": {"HSE06": 1.15, "PBE0": 1.14, "r2SCAN": 0.92, "r2SCAN_in_the_large_cell": 0.91}}, {"reaction": "C_O(0) + H_i(+1) → C_O–H_i(+1)", "binding_eV": {"HSE06": 1.63, "PBE0": 1.64, "r2SCAN": 1.7, "r2SCAN_in_the_large_cell": 1.72}}, {"reaction": "C_O(-2) + H_i(+1) → C_O–H_i(-1)", "binding_eV": {"HSE06": 1.61, "PBE0": 1.62, "r2SCAN": 1.6, "r2SCAN_in_the_large_cell": 1.62}}, {"reaction": "C_O(-2) + H_i(-1) → C_O–H_i(-3)", "binding_eV": {"HSE06": -0.28, "PBE0": -0.28, "r2SCAN": -0.28, "r2SCAN_in_the_large_cell": -0.28}}], "by_fermi_level_in_HSE06": [{"fermi_level": "the host's own trapped hole's", "reaction": "C_O(+6) + H_i(+1) → C_O–H_i(+7)", "binding_eV": {"HSE06": -0.58}}, {"fermi_level": "mid-gap", "reaction": "C_O(+3) + H_i(+1) + e⁻ → C_O–H_i(+3)", "binding_eV": {"HSE06": 0.72}}, {"fermi_level": "the conduction band's bottom", "reaction": "C_O(-2) + H_i(-1) → C_O–H_i(-3)", "binding_eV": {"HSE06": -0.28}}], "between_neutral_defects_in_HSE06": {"binding_eV": {"HSE06": 3.3}, "with_their_carriers_in_the_crystal": []}}, "stable_charges_in_HSE06": [7, 5, 3, 1, -1, -3], "charge_transition_levels": [{"transition": "(+7/+5)", "above_valence_band_eV": {"HSE06": 2.14, "PBE0": 2.53, "r2SCAN": 1.45, "r2SCAN_in_the_large_cell": 1.43}, "below_conduction_band_in_HSE06_eV": 3.07}, {"transition": "(+5/+3)", "above_valence_band_eV": {"HSE06": 2.28, "PBE0": 2.66, "r2SCAN": 1.43, "r2SCAN_in_the_large_cell": 1.43}, "below_conduction_band_in_HSE06_eV": 2.92}, {"transition": "(+3/+1)", "above_valence_band_eV": {"HSE06": 2.71, "PBE0": 3.09, "r2SCAN": 1.87, "r2SCAN_in_the_large_cell": 1.87}, "below_conduction_band_in_HSE06_eV": 2.5}, {"transition": "(+1/-1)", "above_valence_band_eV": {"HSE06": 2.91, "PBE0": 3.3, "r2SCAN": 2.16, "r2SCAN_in_the_large_cell": 2.17}, "below_conduction_band_in_HSE06_eV": 2.29}, {"transition": "(-1/-3)", "above_valence_band_eV": {"HSE06": 4.94, "PBE0": 5.34, "r2SCAN": 4.17, "r2SCAN_in_the_large_cell": 4.18}, "below_conduction_band_in_HSE06_eV": 0.26}], "levels_of_metastable_charges_between": [{"transition": "(+7/+6)", "above_valence_band_eV": {"HSE06": 2.93, "r2SCAN": 2.11}, "below_conduction_band_in_HSE06_eV": 2.28}, {"transition": "(+6/+5)", "above_valence_band_eV": {"HSE06": 1.35, "r2SCAN": 0.79}, "below_conduction_band_in_HSE06_eV": 3.86}, {"transition": "(+5/+4)", "above_valence_band_eV": {"HSE06": 2.77, "r2SCAN": 1.75}, "below_conduction_band_in_HSE06_eV": 2.44}, {"transition": "(+4/+3)", "above_valence_band_eV": {"HSE06": 1.8, "r2SCAN": 1.11}, "below_conduction_band_in_HSE06_eV": 3.41}, {"transition": "(+3/+2)", "above_valence_band_eV": {"HSE06": 2.86, "r2SCAN": 1.89}, "below_conduction_band_in_HSE06_eV": 2.35}, {"transition": "(+2/+1)", "above_valence_band_eV": {"HSE06": 2.56, "r2SCAN": 1.85}, "below_conduction_band_in_HSE06_eV": 2.65}, {"transition": "(+1/0)", "above_valence_band_eV": {"HSE06": 3.33, "r2SCAN": 2.38}, "below_conduction_band_in_HSE06_eV": 1.87}, {"transition": "(0/-1)", "above_valence_band_eV": {"HSE06": 2.49, "r2SCAN": 1.95}, "below_conduction_band_in_HSE06_eV": 2.71}, {"transition": "(-2/-3)", "above_valence_band_eV": {"HSE06": 2.98}, "below_conduction_band_in_HSE06_eV": 2.23}], "parts_alone": {"C_O": {"stable_charges_in_HSE06": [6, 4, 3, -2], "charge_transition_levels": [{"transition": "(+6/+4)", "above_valence_band_eV": {"HSE06": 2.47, "PBE0": 2.84, "r2SCAN": 1.6, "r2SCAN_in_the_large_cell": 1.63}, "below_conduction_band_in_HSE06_eV": 2.73}, {"transition": "(+4/+3)", "above_valence_band_eV": {"HSE06": 2.59, "PBE0": 2.96, "r2SCAN": 1.79, "r2SCAN_in_the_large_cell": 1.76}, "below_conduction_band_in_HSE06_eV": 2.61}, {"transition": "(+3/-2)", "above_valence_band_eV": {"HSE06": 2.95, "PBE0": 3.34, "r2SCAN": 2.2, "r2SCAN_in_the_large_cell": 2.21}, "below_conduction_band_in_HSE06_eV": 2.26}], "levels_of_metastable_charges_between": [{"transition": "(+6/+5)", "above_valence_band_eV": {"HSE06": 3.04, "PBE0": 3.4, "r2SCAN": 2.19, "r2SCAN_in_the_large_cell": 2.17}, "below_conduction_band_in_HSE06_eV": 2.17}, {"transition": "(+5/+4)", "above_valence_band_eV": {"HSE06": 1.91, "PBE0": 2.28, "r2SCAN": 1.02, "r2SCAN_in_the_large_cell": 1.08}, "below_conduction_band_in_HSE06_eV": 3.3}, {"transition": "(+3/+2)", "above_valence_band_eV": {"HSE06": 3.04, "PBE0": 3.44, "r2SCAN": 2.27, "r2SCAN_in_the_large_cell": 2.24}, "below_conduction_band_in_HSE06_eV": 2.17}, {"transition": "(+2/+1)", "above_valence_band_eV": {"HSE06": 2.88, "PBE0": 3.27, "r2SCAN": 2.08, "r2SCAN_in_the_large_cell": 2.09}, "below_conduction_band_in_HSE06_eV": 2.32}, {"transition": "(+1/0)", "above_valence_band_eV": {"HSE06": 3.0, "PBE0": 3.4, "r2SCAN": 2.45, "r2SCAN_in_the_large_cell": 2.46}, "below_conduction_band_in_HSE06_eV": 2.2}, {"transition": "(0/-1)", "above_valence_band_eV": {"HSE06": 3.06, "PBE0": 3.43, "r2SCAN": 2.12, "r2SCAN_in_the_large_cell": 2.12}, "below_conduction_band_in_HSE06_eV": 2.15}, {"transition": "(-1/-2)", "above_valence_band_eV": {"HSE06": 2.76, "PBE0": 3.15, "r2SCAN": 2.1, "r2SCAN_in_the_large_cell": 2.12}, "below_conduction_band_in_HSE06_eV": 2.45}]}, "H_i": {"stable_charges_in_HSE06": [1, -1], "charge_transition_levels": [{"transition": "(+1/-1)", "above_valence_band_eV": {"HSE06": 4.0, "PBE0": 4.39, "r2SCAN": 3.23, "r2SCAN_in_the_large_cell": 3.23}, "below_conduction_band_in_HSE06_eV": 1.21}], "levels_of_metastable_charges_between": [{"transition": "(+1/0)", "above_valence_band_eV": {"HSE06": 5.01}, "below_conduction_band_in_HSE06_eV": 0.2}, {"transition": "(0/-1)", "above_valence_band_eV": {"HSE06": 2.99}, "below_conduction_band_in_HSE06_eV": 2.22}]}}, "states": [{"method": "HSE06", "charge": 7, "stable_for_fermi_levels_eV": [0.0, 2.14], "net_spin_μB": 0, "structure": "One H lies between the sites, with 1 O at 0.97 Å. One C lies between the sites, with 3 O at 1.27 Å and 2 Zr at 2.53 to 2.87 Å. A 3-fold site of O is empty, 2.58 Å from the H and 2.42 Å from the C. Those two atoms are 4.97 Å apart.", "energy_eV": {"HSE06": 288.048}, "of_which_Kumagai_Oba_correction_eV": 3.772, "nearest_atoms": ["H 0.07 -1.48 2.03", "C -0.08 1.29 -2.09", "O -0.37 -0.70 2.40", "O -0.29 1.96 -1.04", "O 0.28 0.07 -2.06", "O -0.13 1.87 -3.22", "O -0.95 -3.16 1.63", "O 1.99 -0.19 0.83", "Zr 1.36 -1.53 -0.71", "O 1.40 -2.85 3.37", "Zr 0.85 1.08 2.05", "Zr -2.13 1.26 -0.08", "O -0.95 1.88 1.51", "Zr -2.31 -1.79 2.41", "Zr 2.02 0.84 -3.43", "O 1.92 -2.79 0.76", "O 2.34 2.31 -1.89", "Zr 0.38 -1.33 4.66", "O -0.49 -2.22 -0.98", "O 1.85 -0.16 3.60", "O -1.36 -2.39 4.22", "O -2.45 -0.17 -1.58", "Zr -1.44 3.70 -2.89", "Zr 0.68 -4.32 1.97", "O -2.79 2.42 -1.78", "Zr 3.02 -1.79 2.44"]}, {"method": "HSE06", "charge": 6, "stable_for_fermi_levels_eV": null, "net_spin_μB": 1, "structure": "One O lies between the sites, with 1 C at 1.31 Å, 2 Zr at 2.13 to 2.75 Å and 3 O at 2.27 to 2.62 Å. One H lies between the sites, with 1 O at 0.97 Å. One C lies between the sites, with 3 O at 1.31 to 1.34 Å and 1 Zr at 2.26 Å. A 3-fold site of O is empty, 1.83 Å from the O, 2.59 Å from the H and 2.37 Å from the C. A 3-fold site of O is empty, 1.18 Å from the O, 5.25 Å from the H and 2.18 Å from the C. The two empty sites are 2.85 Å apart. Its largest moments, in μB, are 0.43 on C, 0.15 on Zr and 0.11 on O.", "energy_eV": {"HSE06": 290.977}, "of_which_Kumagai_Oba_correction_eV": 2.762}, {"method": "HSE06", "charge": 5, "stable_for_fermi_levels_eV": [2.14, 2.28], "net_spin_μB": 0, "structure": "One C lies between the sites, with 1 H at 1.08 Å, 3 O at 1.38 to 1.39 Å and 3 Zr at 2.61 to 2.74 Å. One H lies between the sites, with 1 C at 1.08 Å, 6 O at 1.99 to 2.35 Å and 1 Zr at 2.29 Å. A 3-fold site of O is empty, 2.47 Å from the C and 3.51 Å from the H. Those two atoms are 1.08 Å apart. Of the host's other atoms, these have drawn apart: Zr–O from 2.26 to 3.00 Å and Zr–O from 2.05 to 2.86 Å.", "energy_eV": {"HSE06": 292.323}, "of_which_Kumagai_Oba_correction_eV": 1.98, "nearest_atoms": ["C 0.32 -0.05 -0.39", "H 0.77 0.43 -1.24", "O -0.58 -1.01 -0.80", "O -0.37 0.92 0.32", "O 1.29 -0.62 0.42", "O 2.23 -0.85 -1.98", "O 0.28 2.16 -2.52", "Zr 1.51 0.69 -3.39", "Zr -2.41 -2.10 2.45", "O 2.65 1.75 -1.73", "Zr 0.85 0.86 2.14", "O -3.24 -0.90 0.82", "Zr -2.26 0.38 -0.38", "O -1.40 -1.03 3.97", "Zr 1.16 -2.52 -0.80", "Zr 1.17 3.05 -0.80", "O -0.22 -0.43 -3.60", "O -0.57 2.11 2.68", "O -0.56 -2.93 2.56", "Zr 3.41 0.29 -0.39", "O 2.08 1.91 0.90", "O -2.94 1.82 0.95", "O 1.38 -0.75 3.28"], "next_state_found": {"method": "HSE06", "higher_by_eV": {"HSE06": 0.29}, "net_spin_μB": 0, "structure": "One C lies between the sites, with 1 H at 1.09 Å, 3 O at 1.37 to 1.40 Å and 3 Zr at 2.45 to 2.69 Å. One H lies between the sites, with 1 C at 1.09 Å, 5 O at 1.99 to 2.04 Å and 1 Zr at 2.38 Å. A 3-fold site of O is empty, 2.47 Å from the C and 3.55 Å from the H. Those two atoms are 1.09 Å apart."}}, {"method": "HSE06", "charge": 4, "stable_for_fermi_levels_eV": null, "net_spin_μB": 1, "structure": "One C lies between the sites, with 1 H at 1.09 Å, 2 O at 1.33 to 1.34 Å and 3 Zr at 2.41 to 2.78 Å. One H lies between the sites, with 1 C at 1.09 Å and 4 O at 2.06 to 2.38 Å. A 3-fold site of O is empty, 2.24 Å from the C and 1.62 Å from the H. Those two atoms are 1.09 Å apart. Its largest moments, in μB, are 0.47 on C, 0.12 on O, 0.11 on O and 0.10 on Zr.", "energy_eV": {"HSE06": 295.088}, "of_which_Kumagai_Oba_correction_eV": 1.339}, {"method": "HSE06", "charge": 3, "stable_for_fermi_levels_eV": [2.28, 2.71], "net_spin_μB": 0, "structure": "One C lies between the sites, with 1 H at 1.09 Å, 2 O at 1.43 Å and 3 Zr at 2.24 to 2.78 Å. One H lies between the sites, with 1 C at 1.09 Å and 4 O at 1.99 to 2.35 Å. A 3-fold site of O is empty, 2.13 Å from the C and 2.01 Å from the H. Those two atoms are 1.09 Å apart.", "energy_eV": {"HSE06": 296.889}, "of_which_Kumagai_Oba_correction_eV": 0.761, "nearest_atoms": ["C 0.13 -0.89 0.10", "H -0.76 -0.27 0.06", "O -0.05 -1.86 1.13", "O 0.22 -1.60 -1.14", "O -2.27 0.78 0.82", "Zr 2.06 -0.47 -0.95", "Zr 1.42 1.88 1.88", "Zr -1.31 2.38 -0.48", "O 2.76 0.74 0.72", "O -1.77 0.78 -1.79", "Zr -1.60 -0.70 2.26", "O -0.30 2.85 1.29", "O 0.97 0.47 -2.49", "O -2.60 -1.85 0.59", "Zr -1.21 -3.12 -0.46", "O 2.62 -1.90 0.51", "O 0.12 3.62 -1.22", "O 0.12 0.44 2.54", "Zr -3.38 -0.36 -0.84", "O 2.47 3.37 0.55"], "next_state_found": {"method": "HSE06", "higher_by_eV": {"HSE06": 0.09}, "net_spin_μB": 0, "structure": "One H lies between the sites, with 1 C at 1.09 Å and 4 O at 1.94 to 2.23 Å. One C lies between the sites, with 1 H at 1.09 Å, 2 O at 1.41 to 1.47 Å and 3 Zr at 2.39 to 2.59 Å. A 3-fold site of O is empty, 1.93 Å from the H and 1.57 Å from the C. Those two atoms are 1.09 Å apart."}}, {"method": "HSE06", "charge": 2, "stable_for_fermi_levels_eV": null, "net_spin_μB": 1, "structure": "One H lies between the sites, with 1 C at 1.08 Å and 4 O at 1.98 to 2.36 Å. One C lies between the sites, with 1 H at 1.08 Å, 1 O at 1.37 Å and 4 Zr at 2.39 to 2.72 Å. A 3-fold site of O is empty, 1.89 Å from the H and 1.16 Å from the C. Those two atoms are 1.08 Å apart. Its largest moments, in μB, are 0.56 on C and 0.15 on O.", "energy_eV": {"HSE06": 299.744}, "of_which_Kumagai_Oba_correction_eV": 0.355}, {"method": "HSE06", "charge": 1, "stable_for_fermi_levels_eV": [2.71, 2.91], "net_spin_μB": 0, "structure": "One H lies between the sites, with 1 C at 1.09 Å, 4 O at 2.06 to 2.42 Å and 1 Zr at 2.38 Å. One C lies between the sites, with 1 H at 1.09 Å, 1 O at 1.48 Å and 3 Zr at 2.19 to 2.83 Å. A 3-fold site of O is empty, 1.69 Å from the H and 1.05 Å from the C. Those two atoms are 1.09 Å apart.", "energy_eV": {"HSE06": 302.305}, "of_which_Kumagai_Oba_correction_eV": 0.089, "nearest_atoms": ["H 0.49 -0.61 -0.41", "C -0.19 0.24 -0.31", "O -0.08 0.98 -1.59", "O 2.03 -1.82 -1.22", "Zr -2.12 -0.74 0.34", "Zr 1.00 2.04 0.02", "Zr 0.50 -0.34 2.71", "O -0.93 -2.39 -0.24", "Zr 1.35 -0.34 -2.61", "O 1.53 -1.83 1.40", "O -1.23 -1.30 2.22", "O 1.90 0.86 1.65", "O 2.48 0.80 -1.02", "O -0.70 1.22 3.28", "O -2.79 0.79 -0.98", "Zr 3.12 -0.72 0.41", "O -0.37 -1.44 -2.92", "Zr 0.86 -3.37 0.01", "O -0.82 3.01 -0.28", "O -3.13 0.82 1.64"], "next_state_found": {"method": "HSE06", "higher_by_eV": {"HSE06": 0.19}, "net_spin_μB": 0, "structure": "One H lies between the sites, with 1 C at 1.08 Å, 4 O at 2.11 to 2.29 Å and 1 Zr at 2.42 Å. One C lies 0.93 Å from a 3-fold site of O, with 1 H at 1.08 Å, 1 O at 1.49 Å and 3 Zr at 2.27 to 2.40 Å. Those two atoms are 1.08 Å apart."}}, {"method": "HSE06", "charge": 0, "stable_for_fermi_levels_eV": null, "net_spin_μB": 1, "structure": "One H lies between the sites, with 1 C at 1.09 Å, 3 O at 2.22 to 2.59 Å and 3 Zr at 2.25 to 2.63 Å. One C lies 0.31 Å from a 3-fold site of O, with 1 H at 1.09 Å, 3 Zr at 2.20 to 2.33 Å and 4 O at 2.63 to 2.78 Å. Those two atoms are 1.09 Å apart. Its largest moments, in μB, are 0.68 on C.", "energy_eV": {"HSE06": 305.64}, "of_which_Kumagai_Oba_correction_eV": 0}, {"method": "HSE06", "charge": -1, "stable_for_fermi_levels_eV": [2.91, 4.94], "net_spin_μB": 0, "structure": "One C lies on a 4-fold site of O, with 1 H at 1.10 Å, 4 Zr at 2.19 to 2.27 Å and 5 O at 2.66 to 2.81 Å. One H lies between the sites, with 1 C at 1.10 Å, 3 O at 2.09 to 2.40 Å and 3 Zr at 2.22 to 2.43 Å. Those two atoms are 1.10 Å apart.", "energy_eV": {"HSE06": 308.132}, "of_which_Kumagai_Oba_correction_eV": 0.062, "nearest_atoms": ["C -0.34 0.26 -0.34", "H 0.34 -0.26 0.34", "O 1.49 -2.00 0.30", "O 2.00 0.66 1.36", "Zr 0.24 1.84 1.06", "Zr -1.99 -0.83 0.64", "Zr -1.49 1.28 -1.94", "Zr 0.68 -1.30 -1.64", "O -0.87 0.20 2.35", "O -2.81 -0.14 -1.24", "O 2.46 -0.23 -1.32", "O -0.89 2.90 -0.59", "O -0.86 -2.49 -0.61", "O 0.04 0.18 -3.06", "Zr 3.17 -0.85 0.61"], "next_state_found": {"method": "HSE06", "higher_by_eV": {"HSE06": 0.53}, "net_spin_μB": 0, "structure": "One H lies between the sites, with 1 C at 1.10 Å, 3 O at 2.25 to 2.58 Å and 3 Zr at 2.29 to 2.68 Å. One C lies on a 3-fold site of O, with 1 H at 1.10 Å, 3 Zr at 2.10 to 2.17 Å and 2 O at 2.67 to 2.69 Å. Those two atoms are 1.10 Å apart."}}, {"method": "HSE06", "charge": -2, "stable_for_fermi_levels_eV": null, "net_spin_μB": 1, "structure": "One C lies on a 4-fold site of O, with 4 Zr at 2.17 to 2.25 Å, 5 O at 2.59 to 2.80 Å and 1 H at 2.76 Å. One H lies between the sites, with 2 Zr at 1.98 to 2.00 Å and 4 O at 2.18 to 2.24 Å. Those two atoms are 2.76 Å apart. Its largest moments, in μB, are 0.68 on C.", "energy_eV": {"HSE06": 315.037}, "of_which_Kumagai_Oba_correction_eV": 0.271}, {"method": "HSE06", "charge": -3, "stable_for_fermi_levels_eV": [4.94, 5.21], "net_spin_μB": 0, "structure": "One C lies on a 4-fold site of O, with 4 Zr at 2.10 to 2.18 Å, 1 H at 2.66 Å and 2 O at 2.70 to 2.71 Å. One H lies between the sites, with 3 Zr at 2.01 to 2.40 Å and 4 O at 2.16 to 2.27 Å. Those two atoms are 2.66 Å apart.", "energy_eV": {"HSE06": 318.019}, "of_which_Kumagai_Oba_correction_eV": 0.642, "nearest_atoms": ["C -0.57 -0.52 -1.08", "H 0.57 0.52 1.08", "Zr 0.54 -1.43 0.56", "Zr 0.12 0.58 3.04", "Zr 0.95 0.53 -2.08", "Zr -1.22 -1.98 -2.47", "Zr -1.57 0.95 0.10", "O -1.24 -0.51 1.66", "O -0.61 2.19 1.78", "O 2.03 -0.28 -0.36", "O 1.27 -1.05 2.57", "O 2.27 2.53 0.83", "O -0.09 2.24 -0.89", "O -0.10 -3.17 -0.87", "O -0.13 -0.47 -3.82", "O 1.85 1.69 3.42"], "next_state_found": {"method": "HSE06", "higher_by_eV": {"HSE06": 0.03}, "net_spin_μB": 0, "structure": "One C lies on a 4-fold site of O, with 4 Zr at 2.11 to 2.16 Å and 3 O at 2.64 to 2.73 Å. One H lies between the sites, with 2 Zr at 1.97 to 2.01 Å and 4 O at 2.16 to 2.22 Å. Those two atoms are 2.77 Å apart."}}], "search": {"charges_tried": [-5, -4, -3, -2, -1, 0, 1, 2, 3, 4, 5, 6, 7, 8], "r2SCAN_relaxations_in_the_small_cell": 954, "r2SCAN_relaxations_in_the_main_cell": 89, "HSE06_relaxations": 37}, "host_crystal": {"lattice": "relaxed in r²SCAN", "primitive_cell_Å": ["5.1540 0.0000 -0.0098", "0.0000 5.2256 0.0000", "-0.8618 0.0000 5.2606"], "atoms_Å": ["Zr 0.9036 0.2201 1.5249", "Zr 3.3885 5.0055 3.7259", "Zr 3.8195 2.8328 1.0956", "Zr 0.4727 2.3927 4.1552", "O -0.1904 3.8812 2.7459", "O 4.4826 1.3444 2.5049", "O 4.0516 1.2684 5.1352", "O 0.2405 3.9572 0.1156", "O 1.6574 0.8734 3.4432", "O 2.6348 4.3522 1.8076", "O 2.2039 3.4861 4.4379", "O 2.0883 1.7394 0.8129"], "static_permittivity_in_r2SCAN_xx_yy_zz": [22.5, 21.0, 16.8], "supercells": {"small": {"atoms": 72, "nearest_image_Å": 9.6}, "main": {"atoms": 144, "nearest_image_Å": 12.5, "matrix": [[-1, -2, -1], [1, -2, 1], [-2, 1, 1]], "k_point": [0.23, -0.23, 0.208]}, "large": {"atoms": 288, "nearest_image_Å": 16}}}, "notes_on_the_results": {"notes_with_values_in_HSE06_unless_they_name_another_method": ["C_O–H_i(+7) has a charge correction of 3.8 eV, so its energy is less sure.", "C_O–H_i(+7) fits a point charge poorly, so its correction may be off by 0.3 eV, by a rough estimate.", "C_O–H_i(+5) fits a point charge poorly, so its correction may be off by 0.2 eV, by a rough estimate.", "C_O(+6) has a charge correction of 2.8 eV, so its energy is less sure.", "C_O(+6) fits a point charge poorly, so its correction may be off by 0.2 eV, by a rough estimate.", "C_O(+4) has more of the host's atoms off their sites than at -2, so its further carriers may be held by the rearranged host as much as by the defect.", "C_O(+2) has another spin within 0.1 eV, so its spin is undecided.", "In HSE06 the host traps a hole by itself, 0.17 eV from the band's edge, so a further one that a defect holds no more than 0.05 eV deeper isn't counted."]}, "run_times": ["search of many r²SCAN relaxations, four at a time, in the small cell, 18 runs (72 to 73 atoms): 720 to 2,509 s each on 16 vCPUs (AMD EPYC).", "r²SCAN relaxation, in the main cell, 90 runs: 39 to 473 s each on 8 vCPUs (AMD EPYC, Intel Xeon).", "HSE06 band edges, in the primitive cell (12 atoms): 15 s on 32 vCPUs (AMD EPYC).", "r²SCAN band edges, in the primitive cell, 2 runs (12 atoms): 4 to 33 s each on 32 vCPUs (AMD EPYC).", "HSE06 relaxation, in the main cell, 38 runs: 6 to 24 s each on one H100.", "r²SCAN relaxation, in the large cell, 7 runs: 4 to 7 s each on one H100.", "PBE0 relaxation, in the main cell, 7 runs: 6 to 7 s each on one H100.", "PBE0 band edges, in the primitive cell (12 atoms): 13 s on 32 vCPUs (AMD EPYC)."]}